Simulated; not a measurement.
{"formula": "LaSeS", "space_group": "P2_1/c", "property": "refractive index and optical absorption", "method": {"name": "r²SCAN by independent particles, moved to HSE06's gap, without excitons, local fields, phonons or spin–orbit coupling", "program": "dft", "known_error": "In our tests on 54 crystals with direct gaps over 1.2 eV, it missed the refractive index measured below the gap by 3% on average, while Abbe numbers were about a quarter too high, and absorption near the edge was often only half the measured."}, "notes": ["Local fields, which are strong in a molecule or a molecular ion, would lower the index most along its bonds, and can halve the birefringence. r²SCAN misplaces the f levels of La, so the transitions from or to them are unreliable."], "caution": "The crystal's structure or ground state is in some doubt; see the notes after the results.", "structure": {"cell": {"a": 8.403, "b": 4.189, "c": 8.397, "beta": 90.19}, "sites": [["La", "4e", 0.2142, 0.2162, 0.3724], ["Se", "4e", 0.4976, 0.6779, 0.3829], ["S", "4e", 0.1336, 0.7389, 0.126]], "relaxed_in": "r²SCAN", "starting_structure": "a calculated one from the Materials Project"}, "values": {"refractive_index_at_long_wavelengths": 3.19, "electronic_permittivity": 10.3, "refractive_index_at_589_nm": 3.72, "refractive_index_at_589_nm_by_polarisation": {"at 3° from a": 2.96, "nearly perpendicular to the ab plane": 4.1, "along b": 4.09}, "birefringence_at_long_wavelengths": 0.879, "birefringence_at_589_nm": 1.132, "abbe_number": null, "onset_of_direct_absorption_at_1_per_μm_eV": 1.77, "onset_above_band_gap_eV": 1.45, "onset_of_direct_absorption_at_10_per_μm_eV": 1.82, "direct_absorption_at_589_nm_per_μm": 27, "efficiency_of_an_ideal_solar_cell_0.5_μm_thick_by_direct_absorption_percent": 1.3}, "ground_state": {"method": "r²SCAN", "program": "dft", "energy_above_hull_meV_per_atom": 0, "magnetic_order": "none"}, "notes_on_the_results": {"notes": ["Every transition is moved up by 0.39 eV, which makes the least direct gap 1.59 eV, as in HSE06. The band gap in HSE06 is 0.32 eV, and without phonons nothing is absorbed between the two.", "The transition across r²SCAN's least direct gap, at Γ, is forbidden or nearly so: its Kane energy 2|p|²/m is under 0.01 eV. The first transition at that point whose mean Kane energy is 1 eV or more lies 1.23 eV higher.", "Some polarisation reaches 1 per μm at 1.76 eV, and at 2.37 eV all of them do, a spread of 0.61 eV. The first polarisation lies along c and the last along a, 90° apart.", "Up to 9 eV, the mean ε₂, smoothed by 0.1 eV, has peaks of 11 at 2.0 eV, 8.9 at 2.8 eV, 9.9 at 4.6 eV and 9.7 at 6.3 eV.", "Light of 589 nm lies above the direct gap, so the index there is the real part of a complex one, which we haven't tested and which can change fast with the wavelength. The mean index doesn't rise from 656 nm to 486, where it is 4.40 and 3.37, so it has no Abbe number.", "The mean indices, the absorption, its onsets and the efficiency are from n and k averaged over the three principal polarisations, whose permittivities are the eigenvalues of the complex tensor. The electronic permittivity is the mean of those eigenvalues in the static limit, and so needn't be the mean index squared. At 589 nm the three polarisations have indices of 2.96, 4.09 and 4.10, and coefficients 4πk/λ of 0.32, 26 and 54 per μm. The onsets that are given for single polarisations are for linear ones, which needn't be these. Where the polarisations differ much, a real film or powder can be far from their mean, depending on its grains' size and orientation.", "Sunlight (AM1.5G) offers 68.6 mA/cm² above the band gap of 0.32 eV, of which a film 500 nm thick on a mirror, with no reflection at its front, absorbs 20.6 by direct transitions. With only the radiative loss of a perfect absorber with that gap, a film's efficiency would be 1.3%. With so indirect a gap a real film also absorbs with a phonon's help, as silicon does, and could be far more efficient.", "The onsets share the error of HSE06's gap. In our tests on 27 semiconductors to which it gave under 1 eV, HSE06 missed the measured gap by 0.2 eV on average.", "The remaining notes are on the crystal's structure and ground state.", "In r²SCAN, a gap as narrow as this crystal's is often half the real one, or less."]}, "run_times": {"this_property": ["HSE06 single point with band energies (12 atoms, 72 k-points, bands at 2 k-points): 47 s on 16 vCPUs (AMD EPYC).", "r²SCAN single point with independent-particle optics (12 atoms, 108 k-points, 169 bands, k·p interpolation between the k-points): 2.0 min on 4 vCPUs (AMD EPYC).", "r²SCAN single point with independent-particle optics (12 atoms, 108 k-points, 1 k-point for the optics, 67 empty bands): 32 s on 4 vCPUs (AMD EPYC).", "Together these used 23 vCPU-minutes."]}}